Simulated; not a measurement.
{"formula": "LuTaO4", "space_group": "C2/c", "property": "core-level shift in X-ray photoemission", "of": {"line": "Lu 4d", "reference": "lutetium, in space group 194"}, "method": {"name": "r²SCAN without spin–orbit coupling, with a core electron taken out of one atom in a supercell of 72 atoms, and the valence electrons relaxed (ΔSCF). Our own script subtracts the reference crystal's result", "program": "VASP 6.6.1, with our DFT code and pydefect 0.10.1 for a charged supercell's images", "known_error": "We have set no line of Lu against a measurement, and it may miss by more than other elements' did. In our tests on 16 lines of oxides with a gap, 11 shifts were 0.4 to 1.5 eV above the measured ones, by 1.1 on average, and the others, which were Ti's and those of the narrow-gap Bi₂O₂Se, were up to 0.8 below them."}, "notes": ["The hole leaves the supercell charged. The screening part includes a correction of +0.50 eV for its periodic images, with the electrons' permittivity of 4.2 to 4.7 that our DFT code gives in r²SCAN.", "Counted from the valence band's top, as the known error's measurements of such crystals are too, a shift tells as much of that top as of the atom's charge. Counted from the Fermi level, as most spectra are, the line would lie higher by up to that top's real distance from the conduction band. The top is r²SCAN's, whose error differs between kinds of state, so a small shift between two crystals with unlike tops may be the functional's.", "The f states of Lu are treated as ordinary bands, without spin–orbit coupling or a correction for their correlation. If they lie at the valence band's top, the energy, which is counted from there, is less sure than usual.", "A positive shift is a higher binding energy than the reference's. The initial-state part is from the level's depth in the ground state, and the screening part is positive where the hole is screened less well than in the reference. Satellites, vibrations and surfaces are left out.", "The level's depth is from the crystal's own cell, and the screening part from two runs of the supercell with the same settings, with the hole and without. There the hole's atom is a species of its own, and the others may have softer PAW files.", "The reference was calculated at its structure as relaxed in r²SCAN.", "The remaining notes are on the crystal's structure and ground state.", "In a wide-gap oxide of Ti, V, Nb, Ta, Mo or W, the gap in r²SCAN is typically 0 to 15% below the measured edge of absorption, by our tests."], "structure": {"cell": {"a": 6.918, "b": 10.831, "c": 5.025, "beta": 131.04}, "sites": [["Lu", "4e", 0, 0.1314, 0.25], ["Ta", "4e", 0, 0.6033, 0.25], ["O", "8f", 0.1612, 0.2887, 0.6608], ["O", "8f", 0.246, 0.4684, 0.2173]], "relaxed_in": "r²SCAN", "starting_structure": "a calculated one from the Materials Project"}, "values": {"binding_energy_shift_eV": -1.48, "initial_state_part_eV": -3.56, "screening_part_eV": 2.08, "counted_from": "the valence band's top", "reference_counted_from": "the Fermi level"}, "ground_state": {"method": "r²SCAN", "program": "our DFT code", "energy_above_hull_meV_per_atom": 0, "magnetic_order": "none"}, "notes_on_the_results": {"notes": ["Only the shift is given, since we have no measured line of the reference to set a scale."]}, "run_times": {"this_property": ["Our DFT code, r²SCAN DFPT permittivity and Born charges with their ground state (12 atoms, 75 k-points, 75-point k-mesh for the density and further k-points of its own for the field's response): 5 s on 16 vCPUs (AMD EPYC).", "pydefect, image-charge correction: 2 s on 4 vCPUs (Intel Xeon).", "Its runs, timed or not, include those on its reference."]}}